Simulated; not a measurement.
{"formula": "Cs2RbBr3", "space_group": "P-3m1", "property": "relaxed structure and formation energy", "method": {"name": "r²SCAN+rVV10", "program": "dft"}, "notes": ["A learned potential took the relaxation's first steps, and DFT finished it. No distortion of lower symmetry was looked for, except any that an order of spins or orbitals brings, so the crystal may be unstable against one.", "The hull is built from a list of measured and predicted phases of these elements, in the same method. Most of those were relaxed by a learned potential and then loosely by DFT, which in a few left the potential's cell as it was.", "A label such as Br1 counts that element's sites, in the structure's order.", "The formation energy is relative to bcc Cs, bcc Rb and solid Br₂.", "Our list of phases has no other structure of this formula, so none was compared.", "The gap of a halide in r²SCAN+rVV10 is typically 25 to 35% too narrow, by our tests."], "structure": {"cell": {"a": 5.004, "c": 12.352}, "sites": [["Cs", "2d", "1/3", "2/3", 0.3265], ["Rb", "1a", 0, 0, 0], ["Br", "1b", 0, 0, 0.5], ["Br", "2d", "1/3", "2/3", 0.8473]], "relaxed_in": "r²SCAN+rVV10", "before_relaxation": {"source": "a calculated one from the Open Quantum Materials Database", "space_group": "P-3m1", "cell": {"a": 5.051, "c": 12.606}, "sites": [["Cs", "2d", "1/3", "2/3", 0.3277], ["Rb", "1a", 0, 0, 0], ["Br", "1b", 0, 0, 0.5], ["Br", "2d", "1/3", "2/3", 0.8452]]}}, "values": {"formation_energy_eV_per_atom": -2.003, "energy_above_hull_meV_per_atom": 32, "cohesive_energy_eV_per_atom": 3.14, "band_gap_eV": 4.85, "gap_is_direct": true, "least_direct_gap_eV": 4.85, "density_g_per_cm3": 3.66, "volume_Å3_per_atom": 44.65, "magnetic_order": "none", "dimensions_of_bonding": 3, "is_polar": false, "nearest_neighbours_Å": {"Rb–Br": 3.45, "Cs–Br": 3.6}, "neighbours": {"Cs": "6 Br at 3.60 Å [CsBr₆ octahedron]", "Rb": "6 Br at 3.45 Å [RbBr₆ octahedron]", "Br1": "6 Cs at 3.60 Å", "Br2": "3 Rb at 3.45 Å and 3 Cs at 3.60 Å"}, "lowest_mixture_of_other_formulas": [{"formula": "CsBr", "space_group": "Pm-3m", "share_of_atoms": 0.667, "formation_energy_eV_per_atom": -2.06, "structure_is_from": "the Materials Project"}, {"formula": "RbBr", "space_group": "Pm-3m", "share_of_atoms": 0.333, "formation_energy_eV_per_atom": -1.985, "structure_is_from": "the Materials Project"}], "energy_above_that_mixture_meV_per_atom": 32}, "notes_on_the_results": {"notes": ["The RbBr in the mixture lies 3 meV per atom below its usual form, which is in space group Fm-3m (COD 9009737).", "The relaxed crystal is itself among the listed phases, one from OQMD.", "No moments survive from a start with parallel spins.", "The band gap is direct, at Γ."], "on_the_method": {"known_error": "On compounds with a large volume per atom in our tests, it missed measured formation enthalpies by 0.06 eV per atom and volumes by 1.7% on average. Its competing phases and elements may have used any of our builds. Put on one zero, their energies agreed within 0.13 meV per atom in nine of ten, but about one magnetic run in fifty ended in another state."}}, "run_times": {"relaxation_and_ground_state": ["The learned potential PET-MAD, first guess at the structure, which DFT may not use (6 atoms): 11 s on 4 vCPUs (Intel Xeon).", "r²SCAN+rVV10 single point (6 atoms, 50 k-points, spin-polarised): 6 s on 4 vCPUs (AMD EPYC).", "r²SCAN+rVV10 relaxation (6 atoms, 50 k-points, 6 steps): 12 s on 4 vCPUs (AMD EPYC).", "r²SCAN+rVV10 relaxation (6 atoms, 144 k-points, 2 steps): 5 s on 16 vCPUs (AMD EPYC).", "r²SCAN+rVV10 single point with band energies, 2 runs (6 atoms, 50 k-points): 6 s (bands at 3 k-points) and 10 s (bands at 51 k-points) on 4 vCPUs (AMD EPYC).", "Together these used 4.3 vCPU-minutes."]}}